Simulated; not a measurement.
{"material": "amorphous Si₅₁B₂₉Ba₂₀ oxynitride with 21% N", "nominal_atomic_percent": {"B": 11.61, "Ba": 8.01, "N": 12.59, "O": 47.37, "Si": 20.42}, "how_its_cells_were_made": "The learned potential PET-MAD-S 1.6 cooled 6 melts of about 100 atoms (starting temperature 4000 to 4500 K) at 110 to 120 K/ps, with its pressure corrected to DFT's, to 45% of their starting temperature, and then to 300 K in a few ps. VASP, in r²SCAN+rVV10 without spin, then relaxed each glass's atoms and volume at 0 K. Springs kept the hot anions from pairing. So fast a quench leaves more disorder than a real glass has, and the composition may really crystallise or unmix.", "caution": "Some of these results are doubtful; see the notes after them.", "cell": "Number 4 of 6. One cell's values scatter about the glass's.", "atoms_in_the_cell": {"B": 12, "Ba": 8, "N": 12, "O": 46, "Si": 19}, "structure": {"method": "A learned potential's quench, last relaxed in r²SCAN+rVV10 by our DFT code.", "cubic_cell_side_angstrom": 11.279, "positions_angstrom": {"B": [[9.39, 1.79, 2.37], [6.11, 0.5, 6.7], [7.75, 6.44, 9.44], [3.96, 8.97, 1.35], [3.04, 10.09, 10.41], [6.54, 4.11, 4.79], [7.9, 0.16, 8.31], [11.25, 3.42, 10.05], [7.74, 9.13, 4.86], [6.15, 6.43, 2.42], [3.23, 3.96, 9.84], [5.72, 5.11, 6.57]], "Ba": [[2.04, 6.64, 0.85], [1.22, 9.92, 3.43], [2.88, 10.04, 7.34], [8.41, 3.56, 7.58], [4.66, 2.3, 2.24], [9.78, 8.38, 6.84], [5.47, 1.54, 9.8], [3.6, 2.83, 6.31]], "N": [[6.8, 5.26, 5.47], [3.3, 8.42, 2.46], [10.8, 0.62, 11.02], [8.19, 10.29, 4.49], [5.38, 6.88, 3.58], [7.52, 6.39, 2.92], [8.33, 1.39, 2.97], [4.95, 0.26, 6.13], [7.11, 0.93, 7.46], [8.99, 6.13, 8.86], [11.0, 4.0, 6.64], [7.55, 7.92, 5.42]], "O": [[4.74, 9.31, 4.65], [9.99, 5.49, 2.92], [5.81, 4.02, 7.32], [3.32, 2.98, 9.04], [0.27, 10.27, 6.11], [1.33, 0.28, 1.23], [5.92, 0.22, 3.58], [0.79, 2.91, 11.0], [5.38, 0.43, 0.73], [2.13, 5.38, 6.42], [3.11, 3.47, 3.97], [6.83, 10.1, 10.59], [8.25, 4.95, 0.87], [10.77, 0.16, 8.31], [1.66, 10.33, 10.1], [2.91, 7.67, 7.59], [5.78, 5.92, 1.2], [4.68, 5.98, 6.5], [8.53, 0.87, 9.34], [11.22, 6.32, 5.19], [0.44, 7.51, 2.86], [6.06, 3.45, 0.2], [10.47, 2.24, 1.81], [3.2, 4.9, 10.66], [3.28, 0.19, 4.03], [9.27, 9.08, 10.33], [7.49, 10.38, 1.83], [11.1, 7.21, 10.33], [1.16, 1.52, 6.63], [0.11, 6.44, 7.79], [3.13, 9.26, 0.25], [9.38, 7.33, 1.07], [7.21, 7.74, 9.39], [0.01, 9.26, 0.65], [1.2, 5.01, 3.12], [3.96, 10.58, 9.61], [10.13, 1.46, 6.04], [10.35, 2.65, 9.35], [6.91, 5.49, 10.01], [1.66, 2.6, 1.96], [6.16, 3.04, 4.31], [8.0, 10.04, 8.29], [3.05, 7.39, 4.96], [0.55, 2.71, 4.32], [5.32, 9.09, 1.24], [0.04, 4.75, 9.81]], "Si": [[3.2, 6.66, 6.43], [1.65, 3.44, 3.35], [0.55, 1.8, 0.94], [0.08, 6.14, 3.55], [6.88, 6.73, 4.48], [10.6, 6.08, 9.2], [6.22, 10.37, 0.82], [7.78, 9.2, 9.7], [0.06, 2.61, 5.86], [11.2, 0.4, 6.75], [0.61, 10.66, 0.03], [4.7, 10.95, 4.53], [8.83, 6.03, 1.94], [10.21, 8.2, 0.02], [4.12, 7.99, 3.85], [7.53, 11.22, 3.25], [10.15, 1.02, 9.56], [6.71, 4.89, 0.24], [0.49, 5.45, 6.5]]}}, "density": {"method": "The volume that VASP's r²SCAN+rVV10 gave after the learned potential's quench.", "known_error": "It was 4% from the measured density (root mean square) in 45 oxide glasses and dense films.", "g_per_cm3": 3.09}, "thermal_conductivity": {"method": "Calculated by the harmonic theory of Allen and Feldman, in r²SCAN+rVV10 without spin, by our plane-wave PAW DFT code. That relaxed the cell's atoms again at its volume, to 0.003 eV/Å, and found its force constants by perturbation theory, at 500 eV and Γ. They were interpolated to 4×4×4 wavevectors, with the long-ranged forces of the Born charges. A mode's diffusivity sums its couplings to the others by the heat flux, and we gave that sum's delta function a Gaussian's standard deviation of 1.5 meV, which is four spacings of the lower half of the modes. The modes have Bose–Einstein statistics, and the structure is frozen at every temperature. Anharmonicity, the long free paths of sound waves, any electrons' heat and a film's interfaces are left out.", "known_error": "It usually reads low, and it failed its check on films. For about 55 bulk oxide glasses at room temperature, it gave a median 0.8 of the measured value, and 0.65 to 1.1 for eight in ten. About a quarter of those were measured as diffusivities, which we multiplied by our own heat capacities. For 19 oxide and nitride films the median was 0.8 too, but that range was 0.5 to 1.6, and it predicted the changes between one laboratory's films no better than assuming none. In–Zn and In–Ga–Zn oxides read 0.45 to 0.75, and no oxide of Hf or Zr could be checked. Other temperatures are nearly unchecked, and the cold values can be much lower still, as Si₃N₄'s was at 100 K.", "cautions": ["Some of these results are doubtful; see the notes after them."], "at_300_k_w_per_m_k": 0.564, "along_x_y_and_z_at_300_k_w_per_m_k": [0.495, 0.607, 0.59], "by_temperature_w_per_m_k": {"100 K": 0.316, "150 K": 0.409, "200 K": 0.476, "250 K": 0.526, "300 K": 0.564, "400 K": 0.616, "500 K": 0.648, "600 K": 0.669}, "notes_on_the_results": {"cautions": ["In this cell, some interpolated modes away from Γ are imaginary, and are left out."]}}, "dielectric_response": {"method": "Perturbation theory in r²SCAN+rVV10 by our DFT code, on a shifted 2×2×2 mesh, with the ions' part from the harmonic modes at Γ. One soft mode can dominate that part in a cell.", "known_error": "These weren't themselves checked against measurements. In 356 oxide cells both constants were a median 2% above those of a method in VASP, whose static constant erred by about 25% against measured oxides. That one was 1.6 to 1.8 times too high for five of nine films with much La or Zr, and only 0.4 to 0.6 of the four highest measured constants, those of Nb₂O₅, SrTa₂O₆, LaLuO₃ and a bismuth borate.", "electronic_dielectric_constant": 2.65, "static_dielectric_constant": 8.24, "mean_born_charges_e": {"B": 1.84, "Ba": 2.63, "N": -1.98, "O": -1.74, "Si": 3.21}}, "notes_on_the_results": {"caution": ["In this cell, as last relaxed in r²SCAN+rVV10 by our DFT code, boron has only two neighbours within 2 Å at 5 of 12 sites. The learned potential's fast quench often leaves such atoms, which a real glass needn't have. In r²SCAN+rVV10, cells with them typically have a harmonic mode at 1,800 to 2,100 cm⁻¹, which cells without them lack."]}, "run_times": ["r²SCAN+rVV10 relaxation, perturbation theory with a field and Allen–Feldman sums in our DFT code (97 atoms): 438 s on 16 vCPUs (AMD EPYC)."]}